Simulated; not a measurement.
{"formula": "Ba2MgAg6In", "space_group": "C2/m", "property": "Bader charges", "method": {"name": "r²SCAN, with Bader's analysis of the density", "program": "our DFT code", "known_error": "In our tests on over 100 crystals, our DFT code's and VASP's mean charges of an element differed by 0.01 e in the median, and by about 0.3 e at most, in perchlorates, where our DFT code's match a calculation with all the electrons."}, "notes": ["Sites are numbered by element in the order of the structure's list, and are given only where an element's atoms differ by 0.05 e or more.", "A Bader charge is not an oxidation state: in a salt it's usually smaller, and in an alloy it also counts how the atoms share the space.", "Our own script averages the atoms' charges, and gives any maximum of the density on a bond between two like atoms of a non-metal or metalloid to those atoms.", "Electrons between the atoms, as in an electride, count as an atom's unless the density has a maximum there."], "structure": {"cell": {"a": 13.538, "b": 5.889, "c": 9.27, "beta": 132.48}, "sites": [["Ba", "4i", 0.2443, 0, 0.6903], ["Mg", "2a", 0, 0, 0], ["Ag", "4i", 0.2484, 0, 0.0956], ["Ag", "8j", 0.0285, 0.2484, 0.7808], ["In", "2d", 0, 0.5, 0.5]], "relaxed_in": "r²SCAN", "starting_structure": "a calculated one from the Alexandria database"}, "values": {"mean_charges_e": {"Ba": 1.31, "Mg": 1.36, "Ag": -0.65, "In": -0.06}, "charges_of_unlike_sites_e": {"Ag1": -0.55, "Ag2": -0.7}, "mean_basin_volumes_Å3": {"Ba": 31.1, "Mg": 9.4, "Ag": 28.7, "In": 28.6}}, "ground_state": {"method": "r²SCAN", "program": "our DFT code", "energy_above_hull_meV_per_atom": 98, "magnetic_order": "none"}, "run_times": {"this_property": ["Our DFT code, r²SCAN single point with Bader charges (10 atoms, 360 k-points): 34 s on 16 vCPUs (Intel Xeon)."]}}